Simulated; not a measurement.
{"formula": "TiMo5Si2", "space_group": "P-4m2", "property": "electric field gradients and quadrupole couplings", "method": {"name": "r²SCAN", "program": "dft", "known_error": "In our tests on 74 crystals, 83 quadrupole couplings of various elements lay typically 10% from the measured ones, and within 25% four times in five, though small ones can be far off."}, "notes": ["The gradients are for atoms at rest. Vzz is the tensor's principal value of largest size. A coupling is the size of eQVzz/h, for the isotope's tabulated quadrupole moment Q (Stone, IAEA, INDC(NDS)-0833, 2021). A site's number counts its element's sites in the structure's order."], "caution": "Some of these results are doubtful; see the notes after them.", "structure": {"cell": {"a": 4.909, "c": 4.836}, "sites": [["Ti", "1a", 0, 0, 0], ["Mo", "1d", 0, 0, 0.5], ["Mo", "4k", 0.2506, 0.5, 0.2516], ["Si", "2g", 0, 0.5, 0.7542]], "relaxed_in": "r²SCAN", "starting_structure": "a guess, made by putting other elements into another crystal's structure, and relaxing or resizing it with learned potentials"}, "values": {"sites": {"Ti": {"Vzz_1e21_V_per_m2": 0.59, "asymmetry": 0.0, "Vzz_axis": "along c (towards a neighbouring Mo)", "isotope": "49Ti", "quadrupole_coupling_size_MHz": 3.51, "highest_NQR_line_MHz": 0.753}, "Mo1": {"Vzz_1e21_V_per_m2": 12.2, "asymmetry": 0.0, "isotope": "95Mo", "quadrupole_coupling_size_MHz": 6.49, "highest_NQR_line_MHz": 1.95}, "Mo2": {"Vzz_1e21_V_per_m2": 6.12, "asymmetry": 0.11, "isotope": "95Mo", "quadrupole_coupling_size_MHz": 3.26, "highest_NQR_line_MHz": 0.974}, "Si": {"Vzz_1e21_V_per_m2": -0.46, "asymmetry": 0.84}}}, "ground_state": {"method": "r²SCAN", "program": "dft", "energy_above_hull_meV_per_atom": 0, "magnetic_order": "none"}, "notes_on_the_results": {"notes": ["At Mo1, Mo2 and Si, a coarser mesh of k-points may change the gradient by up to a quarter, or by 0.04 × 10²¹ V/m² where it is small.", "Where the asymmetry is near 1, Vzz's sign and axis say little."]}, "run_times": {"this_property": ["r²SCAN single point with electric field gradients (8 atoms, 3,380 k-points): 17 s on 16 vCPUs (AMD EPYC).", "r²SCAN single point with electric field gradients (8 atoms, 1,458 k-points): 31 s on 4 vCPUs (AMD EPYC).", "Together these used 6.6 vCPU-minutes."]}}